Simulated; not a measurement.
{"formula": "Mg2Hf3Zr2", "space_group": "Cmmm", "property": "plasma frequency and Fermi velocity", "method": {"name": "r²SCAN", "program": "The DFT code and BoltzTraP2 26.3.1", "known_error": "In our tests on 28 metals, its plasma frequencies missed the measured ones by 13% in the median and were mostly too high, most of all in the magnets Fe and FeSn, at 1.7 and 2.6 times the measured."}, "notes": ["BoltzTraP2 interpolated the bands from 572 irreducible k-points. The sums over the Fermi surface are at 300 K, without spin–orbit coupling. The plasma frequency is Drude's, unscreened. All electrons are taken to have one mean free path λ, which isn't calculated. Correlations that make electrons heavier are left out."], "values": {"plasma_frequency_eV": 3.51, "rms_fermi_velocity_1e5_m_per_s": 3.73, "resistivity_times_mean_free_path_1e-16_ohm_m2": 17.0, "lowest_plasma_frequency_eV": 2.64, "highest_plasma_frequency_eV": 3.88, "resistivity_times_mean_free_path_along_best_axis_1e-16_ohm_m2": 12.8, "resistivity_times_mean_free_path_along_worst_axis_1e-16_ohm_m2": 34.8}, "structure": {"cell": {"a": 3.14, "b": 33.334, "c": 3.118}, "sites": [["Mg", "4i", 0, 0.2087, 0], ["Hf", "2c", 0.5, 0, 0.5], ["Hf", "4i", 0, 0.0679, 0], ["Zr", "4j", 0, 0.3654, 0.5]], "relaxed_in": "r²SCAN", "starting_structure": "a calculated one from the Alexandria database"}, "ground_state": {"method": "r²SCAN", "program": "dft", "energy_above_hull_meV_per_atom": 75, "magnetic_order": "none"}, "notes_on_the_results": {"notes": ["The plasma frequency is 3.88 eV along a, 3.85 along c and 2.64 along b, with a root mean square of 3.51. On their own k-mesh, these sums have 0.79 states per eV and atom at the Fermi level.", "The resistivity times λ is 12.8 × 10⁻¹⁶ Ω m² along a, 14.3 along c and 34.8 along b, with a harmonic mean of 17.0."]}, "run_times": {"this_property": ["r²SCAN single point with band energies (7 atoms, 280 k-points, bands at 96 k-points): 25 s on 4 vCPUs (Intel Xeon).", "r²SCAN single point with band energies, 4 runs (7 atoms, 280 k-points): from 15 s (bands at 263 k-points) to 29 s (bands at 320 k-points) on 16 vCPUs (Intel Xeon), summing to 85 s.", "BoltzTraP2, band interpolation and Boltzmann transport, 3 runs (7 atoms): from 3 s (7 bands, 96 irreducible k-points) to 6 s (8 bands, 572 irreducible k-points) on 4 vCPUs (AMD EPYC), summing to 13 s.", "Together these used 25 vCPU-minutes."]}}